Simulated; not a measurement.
{"formula": "Pd6InGa", "space_group": "P4/mmm", "property": "orbital make-up of the electronic states", "method": {"name": "r²SCAN, with Löwdin's projections of the states", "program": "our DFT code", "known_error": "In our tests on 61 crystals, our DFT code and VASP agreed within 0.05 eV on a centre and 1 point on a share nine times in ten, but another choice of orbitals often changes a share by 10 to 60% of itself, and typically moves a centre by 0.1 eV, or by 0.3 for an early metal's d and 0.7 for a metal's p."}, "notes": ["Our DFT code projects the states on free atoms' orbitals, made orthogonal by Löwdin's method, and our own script averages over energy, so counts and shares are approximate.", "A shell's centre is the mean energy of the middle 80% of its filled states, over all its element's atoms, and its marks are the means around their 10% and 90% points. Its count includes its share of the bonds, so a formally empty shell has one too.", "Energies are from the Fermi level, and states are counted down to −12 eV, or −17 for In 5s, In 5p, Ga 4s and Ga 4p. A shell may have gaps between its marks, so its centre is a mean and needn't be a level. Weight in a distant band can pull a mark far out, and the centre too.", "Densities of states are of both spins, and are converged to about 5%, except beside narrow peaks and in dips. Those at the Fermi level are averaged over about 0.1 eV, so beside a steep edge they take in its tail.", "The rest of the states lies in shells that aren't named, such as most elements' outer s, or in no orbital, as between the atoms. Most metals' empty p shells aren't projected on, so their neighbours' counts and shares take in part of that weight.", "These states are calculated without spin–orbit coupling, which would split In 5p."], "values": {"filled_shells": {"Pd 4d": {"electrons_per_atom": 9.3, "centre_eV": -2.6, "lower_mark_eV": -4.5, "upper_mark_eV": -0.8}, "In 5s": {"electrons_per_atom": 1.1, "centre_eV": -6.02, "lower_mark_eV": -7.7, "upper_mark_eV": -0.7}, "In 5p": {"electrons_per_atom": 1.9, "centre_eV": -3.62, "lower_mark_eV": -5.8, "upper_mark_eV": -1.2}, "Ga 4s": {"electrons_per_atom": 1.2, "centre_eV": -6.46, "lower_mark_eV": -8.3, "upper_mark_eV": -0.6}, "Ga 4p": {"electrons_per_atom": 1.9, "centre_eV": -3.84, "lower_mark_eV": -5.6, "upper_mark_eV": -1.3}}, "states_at_the_fermi_level_per_eV_per_atom": 0.8, "mean_states_per_eV_per_atom_in_ranges_from_the_fermi_level": {"−1.5 to 0 eV": 1.29, "−0.3 to 0 eV": 1.05, "0 to 0.3 eV": 0.54, "0 to 1.5 eV": 0.24}, "shares_at_the_fermi_level_percent": {"Pd 4d": 77, "Ga 4s": 4, "In 5s": 3, "In 5p": 3, "Ga 4p": 2, "the rest": 11}, "states_at_the_fermi_level_per_eV_per_atom_of_its_element": {"Pd 4d": 0.82, "In 5s": 0.18, "In 5p": 0.17, "Ga 4s": 0.24, "Ga 4p": 0.15}}, "structure": {"cell": {"a": 3.964, "c": 7.804}, "sites": [["Pd", "1a", 0, 0, 0], ["Pd", "1b", 0, 0, 0.5], ["Pd", "4i", 0, 0.5, 0.2607], ["In", "1c", 0.5, 0.5, 0], ["Ga", "1d", 0.5, 0.5, 0.5]], "relaxed_in": "r²SCAN", "starting_structure": "a calculated one from the Alexandria database"}, "ground_state": {"method": "r²SCAN", "program": "our DFT code", "energy_above_hull_meV_per_atom": 48, "magnetic_order": "none"}, "notes_on_the_results": {"notes": ["Within 1.5 eV of the Fermi level the density of states, per eV and atom and averaged over about 0.1 eV, is highest (2.43) at the lower end of that range. Within 1.5 eV of the Fermi level it is lowest (0.13) at +0.85 eV."]}, "run_times": {"this_property": ["Our DFT code, r²SCAN single point with density of states (8 atoms, 405 k-points, 2,601-point k-mesh for the density of states): 12 s on 16 vCPUs (AMD EPYC)."]}}